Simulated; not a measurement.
{"formula": "Fe2AuAl3", "space_group": "P4/mmm", "property": "relaxed structure and formation energy", "method": {"name": "r²SCAN", "program": "dft", "known_error": "On magnetic metals in our tests, it missed measured formation enthalpies by 0.08 eV per atom and volumes by 2% on average. Its competing phases and elements may have used any of our builds. Put on one zero, their energies agreed within 0.13 meV per atom in nine of ten, but about one magnetic run in fifty ended in another state."}, "notes": ["A learned potential took the relaxation's first steps, and DFT finished it. No distortion of lower symmetry was looked for, except any that an order of spins or orbitals brings, so the crystal may be unstable against one.", "The values with spin–orbit coupling rest on a further run, with no atom moved and the spins started along c. All the others leave it out.", "The hull is built from a list of measured and predicted phases of these elements, in the same method. Most of those were relaxed by a learned potential and then loosely by DFT, which in a few left the potential's cell as it was.", "In our tests the cohesive energies of 22 transition metals missed by 0.4 eV per atom on average, and a compound carries its elements' errors in proportion.", "The states at the Fermi level are averaged over about 0.1 eV.", "A label such as Al1 counts that element's sites, in the structure's order.", "The formation energy is relative to ferromagnetic bcc Fe, fcc Au and fcc Al.", "Our list of phases has no other structure of this formula, so none was compared.", "r²SCAN puts the magnetic metals Cr, Fe and Co too low in energy beside many of their compounds, so one that has been made can seem unstable, most of all where that element is among its competing phases. In our tests, the formation energies of CoSb, Co₂P, Zr₂Co, HfCo₂, FeGe, FeSi and Cr₃Si lay about 0.1 to 0.2 eV per atom above measured ones, but those of Pt's alloys with Cr or Fe (CrPt₃, FePt, FePt₃ and Fe₃Pt) lay about as far below.", "r²SCAN can give a metal moments that are too large, or that the real one lacks, and can choose the wrong order."], "structure": {"cell": {"a": 2.972, "c": 9.06}, "sites": [["Fe", "2g", 0, 0, 0.34], ["Au", "1a", 0, 0, 0], ["Al", "1d", 0.5, 0.5, 0.5], ["Al", "2h", 0.5, 0.5, 0.1982]], "relaxed_in": "r²SCAN", "before_relaxation": {"source": "a calculated one from the Alexandria database", "space_group": "P4/mmm", "cell": {"a": 2.989, "c": 8.861}, "sites": [["Fe", "2g", 0, 0, 0.3393], ["Au", "1a", 0, 0, 0], ["Al", "1d", 0.5, 0.5, 0.5], ["Al", "2h", 0.5, 0.5, 0.2]]}}, "values": {"formation_energy_eV_per_atom": -0.236, "energy_above_hull_meV_per_atom": 119, "cohesive_energy_eV_per_atom": 4.16, "band_gap_eV": 0.0, "states_at_fermi_level_per_eV_per_atom": 0.47, "unenhanced_sommerfeld_coefficient_mJ_per_K2_per_mol_of_atoms": 1.12, "density_g_per_cm3": 8.09, "volume_Å3_per_atom": 13.33, "magnetic_order": "antiferromagnetic", "kind_of_order_is_decided_in_this_method": true, "net_moment_μB_per_formula_unit": 0.0, "formation_energy_with_spin_orbit_eV_per_atom": -0.243, "band_gap_with_spin_orbit_eV": 0.0, "states_at_fermi_level_with_spin_orbit_per_eV_per_atom": 0.48, "dimensions_of_bonding": 3, "is_polar": false, "nearest_neighbours_Å": {"Fe–Al": 2.46, "Au–Al": 2.76}, "neighbours": {"Fe": "8 Al (4 at 2.46 and 4 at 2.55 Å), 5 Fe (1 at 2.90 and 4 at 2.97 Å) and 1 Au at 3.08 Å", "Au": "8 Al at 2.76 Å, 4 Au at 2.97 Å and 2 Fe at 3.08 Å", "Al1": "8 Fe at 2.55 Å and 6 Al (2 at 2.73 and 4 at 2.97 Å)", "Al2": "4 Fe at 2.46 Å, 5 Al (1 at 2.73 and 4 at 2.97 Å) and 4 Au at 2.76 Å"}, "lowest_mixture_of_other_formulas": [{"formula": "AuAl2", "space_group": "Fm-3m", "share_of_atoms": 0.5, "formation_energy_eV_per_atom": -0.483, "structure_is_from": "the Materials Project"}, {"formula": "Fe2Al", "space_group": "P-3m1", "share_of_atoms": 0.5, "formation_energy_eV_per_atom": -0.227, "structure_is_from": "Alexandria"}], "energy_above_that_mixture_meV_per_atom": 119}, "run_times": {"relaxation_and_ground_state": ["The learned potential PET-OMat, first guess at the structure, which DFT may not use (6 atoms): 7 s on 4 vCPUs (Intel Xeon).", "r²SCAN single point, 30 runs: from 7 s (6 atoms, 128 k-points, spin-polarised) to 21 s (12 atoms, 392 k-points, spin-polarised, light settings) on 4 vCPUs (AMD EPYC), summing to 6.5 min.", "r²SCAN single point, 9 runs (spin-polarised): from 8 s (12 atoms, 576 k-points) to 24 s (12 atoms, 400 k-points, light settings) on 16 vCPUs (AMD EPYC), summing to 1.9 min.", "r²SCAN relaxation, 7 runs (spin-polarised): from 10 s (6 atoms, 968 k-points, 4 steps) to 22 s (12 atoms, 576 k-points, 5 steps) on 16 vCPUs (AMD EPYC), summing to 1.7 min.", "r²SCAN relaxation (6 atoms, 432 k-points, 8 steps): 12 s on 4 vCPUs (AMD EPYC).", "r²SCAN single point with band energies (12 atoms, 576 k-points, bands at 144 k-points, spin-polarised): 17 s on 16 vCPUs (AMD EPYC).", "r²SCAN single point with density of states (12 atoms, 128 k-points, 1,024-point k-mesh for the density of states, spin-polarised): 16 s on 16 vCPUs (AMD EPYC).", "r²SCAN+SOC single point with density of states (12 atoms, 128 k-points, 1,024-point k-mesh for the density of states): 32 s on 16 vCPUs (AMD EPYC).", "Together these used 1.7 vCPU-hours."]}}